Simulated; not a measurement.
{"formula": "RaMnI4", "space_group": "I4_1/amd", "property": "electric field gradients and quadrupole couplings", "method": {"name": "r²SCAN+U+rVV10 (U = 1.7 eV on Mn)", "program": "dft", "known_error": "In our tests on 74 crystals, none a known magnet or with a U, 83 quadrupole couplings lay typically 10% from the measured ones, but small ones can be far off, and in four salts with nearly degenerate d orbitals Fe's Mössbauer splittings were mostly 1.6 to 3 times too large."}, "notes": ["The gradients are for atoms at rest. Vzz is the tensor's principal value of largest size. A coupling is the size of eQVzz/h, for the isotope's tabulated quadrupole moment Q (Stone, IAEA, INDC(NDS)-0833, 2021).", "Spin–orbit coupling is left out, which can move the gradients at and beside I. In our tests it moved some heavy elements' by next to nothing, and Bi's in Bi₂Se₃ by over half.", "We haven't compared a gradient at Ra with measurement, so the known error doesn't cover it.", "The gradients are those of the magnetic state, whose order, uneven filling of the orbitals or slight distortion can give a site a gradient or an asymmetry that the structure's symmetry forbids. Where it makes a site's atoms differ, the largest is given. An NQR line leaves out the hyperfine field of that order, which would split it.", "The remaining notes are on the crystal's structure and ground state.", "Nearly all the compounds of Ra from which the hull is built are copies of like elements' compounds, so a missing competing phase is likelier than usual.", "In our tests on five chlorides and bromides, the gap in r²SCAN with a U was up to 1.5 eV too narrow.", "With spin–orbit coupling a gap in r²SCAN+U+rVV10 is usually too narrow, so it needn't be nearer the real one than the gap without.", "r²SCAN+U+rVV10 can choose the wrong magnetic order, or give one to a crystal that really has none."], "structure": {"origin_choice": 2, "cell": {"a": 11.156, "c": 9.55}, "sites": [["Ra", "4a", 0, 0.75, 0.125], ["Mn", "4b", 0, 0.25, 0.375], ["I", "16h", 0, 0.0641, 0.194]], "relaxed_in": "r²SCAN+U+rVV10 (U = 1.7 eV on Mn)", "starting_structure": "a guess, made by putting other elements into another crystal's structure, with its cell estimated from like compounds, by learned potentials and a fit to DFT's volumes"}, "values": {"sites": {"Ra": {"Vzz_1e21_V_per_m2": -1.79, "asymmetry": 0.0}, "Mn": {"Vzz_1e21_V_per_m2": -1.28, "asymmetry": 0.0, "isotope": "55Mn", "quadrupole_coupling_size_MHz": 10.2, "highest_NQR_line_MHz": 3.07}, "I": {"Vzz_1e21_V_per_m2": 22.4, "asymmetry": 0.57, "Vzz_axis": "towards a neighbouring Mn", "isotope": "127I", "quadrupole_coupling_size_MHz": 373, "highest_NQR_line_MHz": 106}}}, "ground_state": {"method": "r²SCAN+U+rVV10", "program": "dft", "energy_above_hull_meV_per_atom": 89, "magnetic_order": "antiferromagnetic"}, "notes_on_the_results": {"notes": ["By Löwdin's projections, I's p orbital along the axis of Vzz holds 1.74 electrons, and the two across it 1.87 each on average. These counts move charge from anions to cations, so they compare only between sites with like neighbours, and to about 0.03 electron. In our tests an imbalance of under 0.2 electron followed the gradient poorly."]}, "run_times": {"this_property": ["r²SCAN+U+rVV10 single point with electric field gradients (12 atoms, 4×4×4 k-mesh, spin-polarised): 61 s on 16 vCPUs (Intel Xeon).", "r²SCAN+U+rVV10 single point (12 atoms, 4×4×4 k-mesh, spin-polarised): 98 s on 16 vCPUs (Intel Xeon).", "Together these used 42 vCPU-minutes."]}}